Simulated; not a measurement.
{"formula": "LaMgInSe3", "space_group": "Cmcm", "property": "refractive index and optical absorption", "method": {"name": "r²SCAN+rVV10 by independent particles, moved to HSE06's gap, without excitons, local fields, phonons or spin–orbit coupling", "program": "dft", "known_error": "In our tests on 54 crystals with direct gaps over 1.2 eV, it missed the refractive index measured below the gap by 3% on average, while Abbe numbers were about a quarter too high, and absorption near the edge was often only half the measured."}, "notes": ["r²SCAN+rVV10 misplaces the f levels of La, so the transitions from or to them are unreliable.", "The onsets share the error of HSE06's gap. In our tests on 150 semiconductors to which it gave 1 to 4 eV, HSE06 missed the measured gap by 0.3 eV on average, and was up to about 1 eV too narrow in ionic ones.", "Coordinates of k are in the reciprocal axes of the conventional cell.", "The remaining notes are on the crystal's structure and ground state.", "The gap in r²SCAN+rVV10 is typically 20 to 30% too narrow, by our tests."], "structure": {"cell": {"a": 4.379, "b": 13.815, "c": 11.713}, "sites": [["La", "4a", 0, 0, 0], ["Mg", "4c", 0, 0.4617, 0.25], ["In", "4c", 0, 0.751, 0.25], ["Se", "4c", 0, 0.0669, 0.25], ["Se", "8f", 0, 0.3632, 0.068]], "relaxed_in": "r²SCAN+rVV10", "starting_structure": "a calculated one from the Open Quantum Materials Database"}, "values": {"refractive_index_at_long_wavelengths": 2.63, "electronic_permittivity": 6.92, "refractive_index_at_589_nm": 2.92, "refractive_index_at_589_nm_by_polarisation": {"along a": 3.0, "along b": 2.93, "along c": 2.81}, "birefringence_at_long_wavelengths": 0.135, "birefringence_at_589_nm": 0.187, "abbe_number": null, "onset_of_direct_absorption_at_1_per_μm_eV": 2.62, "onset_above_band_gap_eV": 0.42, "onset_of_direct_absorption_at_10_per_μm_eV": 3.03, "direct_absorption_at_589_nm_per_μm": 0, "efficiency_of_an_ideal_solar_cell_0.5_μm_thick_by_direct_absorption_percent": 10.9}, "ground_state": {"method": "r²SCAN+rVV10", "program": "dft", "energy_above_hull_meV_per_atom": 161, "magnetic_order": "none"}, "notes_on_the_results": {"notes": ["Every transition is moved up by 0.27 eV, which makes the least direct gap 2.27 eV, as in HSE06. The band gap in HSE06 is 2.20 eV, and without phonons nothing is absorbed between the two.", "The transition across r²SCAN+rVV10's least direct gap, at the zone-boundary point k = (0, 1, 0), is weak: its Kane energy 2|p|²/m is 0.25 eV, as a mean over polarisations (0.00 along a, 0.75 along b and 0.00 along c). The first transition at that point whose mean Kane energy is 1 eV or more lies 1.04 eV higher.", "Direct absorption that is under 1 per μm, but can still matter in a thick piece, begins at the least direct gap of 2.27 eV.", "Some polarisation reaches 1 per μm at 2.30 eV, and at 2.87 eV all of them do, a spread of 0.58 eV. By axis, it is first reached at 2.87 eV along a, 2.30 eV along b and 2.83 eV along c. In between, the strongest absorption falls back to 1.5 per μm, at 2.53 eV.", "Up to 9 eV, the mean ε₂, smoothed by 0.1 eV, has peaks of 14 at 4.5 eV and 4.7 at 7.5 eV.", "The mean index rises by 0.2941 from 656 to 486 nm, for an Abbe number of 6.5, which doesn't count, since the crystal absorbs at or near those wavelengths.", "Sunlight (AM1.5G) offers 10.6 mA/cm² above the band gap of 2.20 eV, of which a film 500 nm thick on a mirror, with no reflection at its front, absorbs 6.3 by direct transitions. With only the radiative loss of a perfect absorber with that gap, a film's efficiency would be 10.9%."]}, "run_times": {"this_property": ["HSE06 single point with band energies (12 atoms, 24 k-points, bands at 5 k-points): 24 s on 16 vCPUs (AMD EPYC).", "r²SCAN+rVV10 single point with independent-particle optics (12 atoms, 81 k-points, 169 bands, k·p interpolation between the k-points): 1.7 min on 4 vCPUs (AMD EPYC).", "r²SCAN+rVV10 single point with independent-particle optics (12 atoms, 81 k-points, 1 k-point for the optics, 47 empty bands): 41 s on 4 vCPUs (AMD EPYC).", "Together these used 16 vCPU-minutes."]}}